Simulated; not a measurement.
{"material": "amorphous B₅₁Mg₂₆Si₁₃Ca₁₀ oxide", "nominal_atomic_percent": {"B": 21.38, "Ca": 4.19, "Mg": 10.9, "O": 58.07, "Si": 5.45}, "how_its_cells_were_made": "The learned potential PET-MAD-S 1.6 cooled 6 melts of about 101 atoms (starting temperature 2400 to 3200 K) at 67 to 89 K/ps, with its pressure corrected to DFT's, to 45% of their starting temperature, and then to 300 K in a few ps. VASP, in r²SCAN+rVV10 without spin, then relaxed each glass's atoms and volume at 0 K. Springs kept the hot anions from pairing. So fast a quench leaves more disorder than a real glass has, and the composition may really crystallise or unmix.", "cell": "Number 3 of 6. One cell's values scatter about the glass's.", "atoms_in_the_cell": {"B": 20, "Ca": 5, "Mg": 11, "O": 56, "Si": 5}, "structure": {"method": "A learned potential's quench, last relaxed in r²SCAN+rVV10 by our DFT code.", "cubic_cell_side_angstrom": 10.389, "positions_angstrom": {"B": [[2.63, 9.22, 9.59], [3.06, 1.42, 2.44], [9.06, 0.24, 10.19], [7.09, 8.11, 8.33], [0.87, 7.43, 9.59], [6.06, 10.12, 7.46], [7.81, 5.39, 1.0], [6.27, 4.01, 6.01], [2.0, 2.85, 0.7], [6.26, 1.58, 6.32], [8.38, 2.75, 5.97], [3.55, 7.15, 1.98], [6.31, 10.24, 1.95], [5.48, 1.99, 2.48], [6.88, 3.58, 9.83], [2.48, 1.96, 6.96], [8.14, 7.11, 4.69], [10.22, 5.81, 4.77], [6.59, 10.09, 9.81], [5.38, 5.24, 3.93]], "Ca": [[9.18, 9.54, 2.98], [4.08, 3.94, 8.0], [4.58, 4.43, 1.01], [7.68, 5.43, 8.01], [0.64, 5.63, 1.75]], "Mg": [[7.48, 3.95, 3.19], [6.32, 7.37, 2.53], [8.93, 8.77, 6.78], [8.83, 1.74, 8.27], [2.63, 6.74, 4.75], [5.32, 6.71, 6.14], [5.11, 7.42, 9.79], [0.99, 0.04, 0.68], [9.48, 2.87, 0.71], [4.25, 1.38, 9.6], [8.64, 7.9, 10.37]], "O": [[8.86, 5.9, 4.43], [5.72, 4.96, 6.88], [6.17, 4.3, 4.59], [7.8, 6.71, 1.27], [3.32, 6.95, 6.63], [9.57, 1.7, 2.34], [5.66, 0.1, 8.72], [6.88, 4.93, 0.01], [4.34, 5.85, 4.52], [7.04, 9.17, 2.32], [7.67, 1.56, 6.52], [1.41, 6.79, 8.5], [5.6, 0.39, 6.37], [5.83, 5.45, 2.66], [1.35, 8.73, 9.85], [0.14, 5.12, 5.96], [8.13, 3.2, 9.44], [10.34, 6.89, 10.39], [8.66, 4.51, 1.62], [1.71, 9.15, 4.89], [0.04, 9.87, 6.99], [5.59, 2.72, 6.19], [5.99, 0.18, 0.63], [6.33, 2.89, 2.01], [5.85, 0.73, 2.9], [0.9, 3.63, 0.72], [6.79, 7.12, 4.66], [6.1, 7.16, 8.04], [9.33, 9.62, 0.63], [1.98, 1.72, 1.64], [3.13, 7.97, 3.13], [8.91, 8.21, 4.93], [10.24, 0.57, 4.58], [3.87, 5.93, 9.11], [5.67, 3.07, 9.54], [3.5, 8.42, 8.86], [8.52, 2.65, 4.51], [3.09, 0.28, 3.18], [9.74, 2.69, 6.66], [10.01, 1.21, 9.92], [1.96, 3.31, 6.77], [8.45, 7.59, 8.33], [1.98, 1.05, 6.08], [2.87, 6.03, 1.73], [4.1, 2.32, 2.46], [7.88, 0.38, 9.47], [0.84, 6.25, 4.01], [7.72, 3.92, 6.35], [0.98, 9.33, 2.32], [4.67, 7.57, 1.32], [6.79, 8.64, 9.74], [0.65, 3.07, 4.38], [7.05, 9.2, 7.32], [3.39, 1.78, 7.87], [2.9, 10.39, 10.15], [3.11, 2.98, 10.34]], "Si": [[9.89, 2.0, 3.86], [2.21, 9.31, 3.32], [0.57, 3.56, 5.96], [3.01, 6.94, 8.19], [0.89, 10.32, 5.74]]}}, "density": {"method": "The volume that VASP's r²SCAN+rVV10 gave after the learned potential's quench.", "known_error": "It was 4% from the measured density (root mean square) in 45 oxide glasses and dense films.", "g_per_cm3": 2.55}, "thermal_conductivity": {"method": "Calculated by the harmonic theory of Allen and Feldman, in r²SCAN+rVV10 without spin, by our plane-wave PAW DFT code. That relaxed the cell's atoms again at its volume, to 0.003 eV/Å, and found its force constants by perturbation theory, at 500 eV and Γ. They were interpolated to 4×4×4 wavevectors, with the long-ranged forces of the Born charges. A mode's diffusivity sums its couplings to the others by the heat flux, and we gave that sum's delta function a Gaussian's standard deviation of 1.6 meV, which is four spacings of the lower half of the modes. The modes have Bose–Einstein statistics, and the structure is frozen at every temperature. Anharmonicity, the long free paths of sound waves, any electrons' heat and a film's interfaces are left out.", "known_error": "It usually reads low, and it failed its check on films. For about 55 bulk oxide glasses at room temperature, it gave a median 0.8 of the measured value, and 0.65 to 1.1 for eight in ten. About a quarter of those were measured as diffusivities, which we multiplied by our own heat capacities. For 19 oxide and nitride films the median was 0.8 too, but that range was 0.5 to 1.6, and it predicted the changes between one laboratory's films no better than assuming none. In–Zn and In–Ga–Zn oxides read 0.45 to 0.75, and no oxide of Hf or Zr could be checked. Other temperatures are nearly unchecked, and the cold values can be much lower still, as Si₃N₄'s was at 100 K.", "at_300_k_w_per_m_k": 0.738, "along_x_y_and_z_at_300_k_w_per_m_k": [0.751, 0.717, 0.746], "by_temperature_w_per_m_k": {"100 K": 0.39, "150 K": 0.537, "200 K": 0.63, "250 K": 0.693, "300 K": 0.738, "400 K": 0.799, "500 K": 0.838, "600 K": 0.864}}, "dielectric_response": {"method": "Perturbation theory in r²SCAN+rVV10 by our DFT code, on a shifted 2×2×2 mesh, with the ions' part from the harmonic modes at Γ. One soft mode can dominate that part in a cell.", "known_error": "These weren't themselves checked against measurements. In 356 oxide cells both constants were a median 2% above those of a method in VASP, whose static constant erred by about 25% against measured oxides. That one was 1.6 to 1.8 times too high for five of nine films with much La or Zr, and only 0.4 to 0.6 of the four highest measured constants, those of Nb₂O₅, SrTa₂O₆, LaLuO₃ and a bismuth borate.", "electronic_dielectric_constant": 2.51, "static_dielectric_constant": 6.24, "mean_born_charges_e": {"B": 2.11, "Ca": 2.34, "Mg": 2.05, "O": -1.64, "Si": 3.1}}, "run_times": ["r²SCAN+rVV10 relaxation, perturbation theory with a field and Allen–Feldman sums in our DFT code (97 atoms): 391 s on 16 vCPUs (AMD EPYC)."]}